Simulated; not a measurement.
{"formula": "Sc3Cu4Sn4", "space_group": "Immm", "property": "Bader charges", "method": {"name": "r²SCAN, with Bader's analysis of the density", "program": "our DFT code", "known_error": "In our tests on over 100 crystals, our DFT code's and VASP's mean charges of an element differed by 0.01 e in the median, and by about 0.3 e at most, in perchlorates, where our DFT code's match a calculation with all the electrons."}, "notes": ["Sites are numbered by element in the order of the structure's list, and are given only where an element's atoms differ by 0.05 e or more.", "A Bader charge is not an oxidation state: in a salt it's usually smaller, and in an alloy it also counts how the atoms share the space.", "Our own script averages the atoms' charges, and gives any maximum of the density on a bond between two like atoms of a non-metal or metalloid to those atoms.", "Electrons between the atoms, as in an electride, count as an atom's unless the density has a maximum there.", "The values leave out spin–orbit coupling.", "The remaining notes are on the crystal's structure and ground state.", "r²SCAN puts grey tin, the reference for Sn, about 0.1 eV per atom too far below white tin, the metal (against the real difference in Mehl et al., arXiv:2010.07168). So a metal's formation energy can be about 0.1 eV too high for each Sn atom, as our fit to measured intermetallics also finds, with a wide scatter. That changes its energy above the hull only where elemental Sn is a competing phase."], "structure": {"cell": {"a": 4.287, "b": 6.855, "c": 14.107}, "sites": [["Sc", "2a", 0, 0, 0], ["Sc", "4j", 0.5, 0, 0.3711], ["Cu", "8l", 0, 0.3079, 0.3257], ["Sn", "4h", 0, 0.205, 0.5], ["Sn", "4i", 0, 0, 0.2158]], "relaxed_in": "r²SCAN", "starting_structure": "a calculated one from the Open Quantum Materials Database"}, "values": {"mean_charges_e": {"Sc": 1.52, "Cu": -0.38, "Sn": -0.76}, "charges_of_unlike_sites_e": {"Sc1": 1.48, "Sc2": 1.54, "Sn1": -1.05, "Sn2": -0.47}, "mean_basin_volumes_Å3": {"Sc": 12.6, "Cu": 15.8, "Sn": 26.5}}, "ground_state": {"method": "r²SCAN", "program": "our DFT code", "energy_above_hull_meV_per_atom": 68, "magnetic_order": "none"}, "run_times": {"this_property": ["Our DFT code, r²SCAN single point with Bader charges (11 atoms, 432 k-points): 61 s on 4 vCPUs (AMD EPYC)."]}}